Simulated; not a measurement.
{"formula": "Cu2Al5", "space_group": "C2/c", "property": "orbital make-up of the electronic states", "method": {"name": "r²SCAN, with Löwdin's projections of the states", "program": "our DFT code", "known_error": "In our tests on 61 crystals, our DFT code and VASP agreed within 0.05 eV on a centre and 1 point on a share nine times in ten, but another choice of orbitals often changes a share by 10 to 60% of itself, and typically moves a centre by 0.1 eV, or by 0.3 for an early metal's d and 0.7 for a metal's p."}, "notes": ["Our DFT code projects the states on free atoms' orbitals, made orthogonal by Löwdin's method, and our own script averages over energy, so counts and shares are approximate.", "A shell's centre is the mean energy of the middle 80% of its filled states, over all its element's atoms, and its marks are the means around their 10% and 90% points. Its count includes its share of the bonds, so a formally empty shell has one too.", "Energies are from the Fermi level, and states are counted down to −12 eV, or −17 for Al 3p. A shell may have gaps between its marks, so its centre is a mean and needn't be a level. Weight in a distant band can pull a mark far out, and the centre too.", "Densities of states are of both spins, and are converged to about 5%, except beside narrow peaks and in dips. Those at the Fermi level are averaged over about 0.1 eV, so beside a steep edge they take in its tail.", "The rest of the states lies in shells that aren't named, such as most elements' outer s, or in no orbital, as between the atoms. Most metals' empty p shells aren't projected on, so their neighbours' counts and shares take in part of that weight."], "structure": {"cell": {"a": 12.814, "b": 5.163, "c": 6.563, "beta": 101.44}, "sites": [["Cu", "8f", 0.1082, 0.2118, 0.0841], ["Al", "4e", 0, 0.8825, 0.25], ["Al", "8f", 0.09, 0.3454, 0.4415], ["Al", "8f", 0.2204, 0.0826, 0.8201]], "relaxed_in": "r²SCAN", "starting_structure": "a calculated one from the Alexandria database"}, "values": {"filled_shells": {"Cu 3d": {"electrons_per_atom": 9.7, "centre_eV": -4.75, "lower_mark_eV": -5.6, "upper_mark_eV": -3.8}, "Al 3p": {"electrons_per_atom": 2.2, "centre_eV": -4.38, "lower_mark_eV": -8.7, "upper_mark_eV": -1.0}}, "states_at_the_fermi_level_per_eV_per_atom": 0.24, "mean_states_per_eV_per_atom_in_ranges_from_the_fermi_level": {"−1.5 to 0 eV": 0.27, "−0.3 to 0 eV": 0.25, "0 to 0.3 eV": 0.26, "0 to 1.5 eV": 0.34}, "shares_at_the_fermi_level_percent": {"Al 3p": 54, "Cu 3d": 7, "the rest": 38}, "states_at_the_fermi_level_per_eV_per_atom_of_its_element": {"Cu 3d": 0.061, "Al 3p": 0.18}}, "ground_state": {"method": "r²SCAN", "program": "our DFT code", "energy_above_hull_meV_per_atom": 118, "magnetic_order": "none"}, "notes_on_the_results": {"notes": ["Within 1.5 eV of the Fermi level the density of states, per eV and atom and averaged over about 0.1 eV, is highest (0.40) at the upper end of that range. Within 1.5 eV of the Fermi level it is lowest (0.24) at the Fermi level."]}, "run_times": {"this_property": ["Our DFT code, r²SCAN single point with density of states (14 atoms, 384 k-points, 1,960-point k-mesh for the density of states): 29 s on 16 vCPUs (AMD EPYC)."]}}